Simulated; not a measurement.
{"formula": "Ba3LaRh2O9", "space_group": "P-3m1", "property": "band gap", "method": {"name": "HSE06, without phonons or spin–orbit coupling", "program": "dft", "known_error": "In our one test on a magnet of a 4d or 5d metal HSE06's gap was about 2 eV wider than the measured one, and in 44 magnetic insulators of 3d metals it missed by 0.7 eV on average."}, "notes": ["The least direct gap is taken within one spin.", "An atomic sphere holds only a third to three quarters of a 4d or 5d ion's spin.", "The remaining notes are on the crystal's structure and ground state.", "Without a U, r²SCAN can turn an insulating oxide or halide with moments into a metal.", "r²SCAN can give a metal moments that are too large, or that the real one lacks, and can choose the wrong order."], "caution": "Some of these results are doubtful; see the notes after them.", "structure": {"cell": {"a": 5.872, "c": 7.363}, "sites": [["Ba", "1a", 0, 0, 0], ["Ba", "2d", "1/3", "2/3", 0.31], ["La", "1b", 0, 0, 0.5], ["Rh", "2d", "1/3", "2/3", 0.8473], ["O", "3e", 0.5, 0, 0], ["O", "6i", 0.1801, 0.8199, 0.6921]], "relaxed_in": "r²SCAN", "starting_structure": "a calculated one from the Alexandria database"}, "values": {"band_gap_eV": 0.49, "gap_type": "indirect", "valence_top_at": "L", "conduction_bottom_at": "M", "least_direct_gap_eV": 0.63, "least_direct_gap_at": "M", "sizes_of_the_largest_moments_within_atomic_spheres_μB": {"Rh": 0.88, "O": 0.22}}, "ground_state": {"method": "r²SCAN", "program": "dft", "energy_above_hull_meV_per_atom": 8, "band_gap_eV": 0.0, "magnetic_order": "ferromagnetic"}, "notes_on_the_results": {"notes": ["Both edges belong to the minority spin.", "HSE06's state is the lower of two that were found with the d or f orbitals filled differently, by 10 meV per atom.", "Its orbitals have less symmetry than the structure, which wasn't relaxed in that state. A distortion would probably widen the gap, and an edge may lie at only some of the k-points that the structure makes equivalent.", "HSE06 can hold up moments and open a false gap in a compound of a 4d or 5d metal that is really a metal, as many ruthenates and molybdates are.", "The remaining notes are on the crystal's structure and ground state.", "The Rh ions lie on a symmetry axis and, by a rough count from the net moment, may have their d level partly filled. Uniform strains that split it led to no clearly lower state, but no run started from a Jahn–Teller distortion that alternates from ion to ion. So r²SCAN could have missed a gap that needs such a distortion, or an order of the orbitals or charges.", "The ground state leaves out spin–orbit coupling, which is strong on Rh, and can change or remove the moments, and with them the order and any gap."]}, "run_times": {"this_property": ["HSE06 single point with band energies, 2 runs (15 atoms, 100 k-points, bands at 10 k-points, spin-polarised): 2.1 to 3.5 min each on 16 vCPUs (AMD EPYC).", "PBEsol+U single point, 3 runs (15 atoms, 18 k-points, spin-polarised): 9 to 15 s each on 4 vCPUs (AMD EPYC), summing to 34 s.", "PBEsol+U search for the lowest filling of the orbitals (15 atoms, 18 k-points, spin-polarised, light settings): 2.6 min on 4 vCPUs (AMD EPYC).", "PBEsol+U single point (15 atoms, 18 k-points, spin-polarised): 22 s on 4 vCPUs (AMD EPYC).", "HSE06 single point with band energies, 2 runs (15 atoms, 100 k-points, spin-polarised): 18 min (bands at 10 k-points) and 19 min (bands at 12 k-points) on 16 vCPUs (Intel Xeon).", "Together these used 12 vCPU-hours."]}}